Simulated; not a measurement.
{"formula": "Ti3NbC2As2", "space_group": "P3m1", "property": "plasma frequency and Fermi velocity", "method": {"name": "r²SCAN", "program": "The DFT code and BoltzTraP2 26.3.1", "known_error": "In our tests on 28 metals, its plasma frequencies missed the measured ones by 13% in the median and were mostly too high, most of all in the magnets Fe and FeSn, at 1.7 and 2.6 times the measured."}, "notes": ["BoltzTraP2 interpolated the bands from 553 irreducible k-points. The sums over the Fermi surface are at 300 K, without spin–orbit coupling. The plasma frequency is Drude's, unscreened. All electrons are taken to have one mean free path λ, which isn't calculated. Correlations that make electrons heavier are left out."], "structure": {"cell": {"a": 3.245, "c": 11.867}, "sites": [["Ti", "1a", 0, 0, 0], ["Ti", "1a", 0, 0, 0.3052], ["Ti", "1b", "1/3", "2/3", 0.4958], ["Nb", "1b", "1/3", "2/3", 0.8064], ["C", "1c", "2/3", "1/3", 0.4003], ["C", "1c", "2/3", "1/3", 0.9079], ["As", "1a", 0, 0, 0.6486], ["As", "1b", "1/3", "2/3", 0.153]], "relaxed_in": "r²SCAN", "starting_structure": "a calculated one from the Open Quantum Materials Database"}, "values": {"plasma_frequency_eV": 3.05, "rms_fermi_velocity_1e5_m_per_s": 2.92, "resistivity_times_mean_free_path_1e-16_ohm_m2": 16.7}, "ground_state": {"method": "r²SCAN", "program": "dft", "energy_above_hull_meV_per_atom": 11, "magnetic_order": "none"}, "notes_on_the_results": {"notes": ["On their own k-mesh, these sums have 0.57 states per eV and atom at the Fermi level.", "The resistivity times λ is 16.1 × 10⁻¹⁶ Ω m² in the ab plane and 18.0 along c, with a harmonic mean of 16.7."]}, "run_times": {"this_property": ["r²SCAN single point with band energies (8 atoms, 576 k-points, bands at 88 k-points): 21 s on 4 vCPUs (AMD EPYC).", "r²SCAN single point with band energies, 4 runs (8 atoms, 576 k-points): from 10 s (bands at 216 k-points) to 16 s (bands at 320 k-points) on 16 vCPUs (AMD EPYC), summing to 51 s.", "BoltzTraP2, band interpolation and Boltzmann transport, 3 runs (8 atoms, 7 bands): from 3 s (216 irreducible k-points) to 5 s (553 irreducible k-points) on 4 vCPUs (AMD EPYC), summing to 12 s.", "Together these used 16 vCPU-minutes."]}}